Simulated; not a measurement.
{"fragment": "Zr(cyclo[CCHCHCHCH])CpCl2", "formula": "ZrC10H9Cl2", "abbreviations": {"Cp": "cyclopentadienyl, C5H5"}, "face": "ZrSi₂(021)", "about": "Part of a network of reactions for the thermal atomic layer deposition of ZrSi2 on itself. The slab was cut from the crystal at rev-vdW-DF2's lattice (a = 3.698, b = 14.789, c = 3.674 Å), and is 8.9 Å thick, with its lowest 56% of atoms held and Si outermost. In rev-vdW-DF2 it had the lowest surface energy, by only 2.8%, of 36 endings of 9 low-index faces that aren't polar, each in its smallest cell, at chemical potentials midway between those of the film's equilibria with its two neighbouring solids. In rev-vdW-DF2's tests of this slab with Cl, CO and an adatom, a finer k-mesh than the energies' moved an energy of adsorption by up to 0.02 eV (1.3%), a wider cell (where the site was the same) by 0.03 eV (2.3%), and more held layers by 0.10 eV (7.1%), where the percentages are of those energies' mean size. By rev-vdW-DF2's static energies this ending would take up more Si even at the film's Si-poor limit, so a lone fragment here binds to a face that would probably be partly covered.", "method": "Plane-wave PAW DFT. rev-vdW-DF2 made the structures and vibrations, from starts that learned potentials proposed, and r²SCAN+rVV10, optB88-vdW and RPBE are single points on those structures. optB88-vdW is close kin to rev-vdW-DF2, so their agreement shows little, and RPBE has no dispersion, so it binds large fragments too weakly. A star marks what is adsorbed. Each fragment is alone in its cell on a clean face, where a film that grows is crowded and rough. Energies are electronic, with no zero-point energy unless they say so. The slab is Zr30Si60, with its lowest 50 atoms held, in a cell of 1.53 nm² by 27.5 Å, with a dipole correction. Its k-mesh is 2×2 shifted for structures and 2×2 shifted for energies, which are extrapolated from a Gaussian smearing of 0.2 eV. Each energy had a search for lower electronic states. rev-vdW-DF2's also tested for a magnet, and the other methods have spin only where it found one. Free molecules and solids were relaxed in rev-vdW-DF2 too, in cells and meshes of their own, and each method has one cutoff for them and the slab. Atoms count as bonded within 1.22 times the sum of their covalent radii plus 0.1 Å, and hollows of different stacking aren't told apart. Wavenumbers are with the slab held still, so by the reduced mass the stretch of a bond to one of its atoms is too low, by up to about half where that atom is much the lighter.", "search": "The learned potential PET-MAD relaxed 112 starts, which were made by docking it at random sites. It then tried 96 changes to the lowest. Another learned potential relaxed 144 more starts. DFT relaxed 4 of the proposed structures.", "known_errors": ["Against 9 binding energies of H, O and small molecules on Ru, Rh and Ir, derived from measurements, the mean absolute error was 0.33 eV (29% of the mean size) in rev-vdW-DF2, 0.49 (43%) in r²SCAN+rVV10, 0.33 (29%) in optB88-vdW and 0.29 (25%) in RPBE. In rev-vdW-DF2, all of them were too strong. RPBE's error is mostly that of NH₃ and two alkanes, which it binds too weakly or not at all. In rev-vdW-DF2, 7 differences between them of over 0.2 eV (0.61 on average) were 25% off, and 100% had the right sign. So rev-vdW-DF2 missed our pass mark (0.2 eV and 25%, with differences under 50% off and 85% right in sign). Trends between faces are barely tested. No measured case had a halogen, a precursor or a large ligand, or was on Mo or a compound.", "In all 26 whole reactions that were checked against tabulated enthalpies (of metal halides, carbonyls and RuO₄), all four methods put the way from the gaseous precursor to the film too far uphill, by a mean 1.6 to 1.9 eV a molecule (47% to 57% of the mean size). Their spread doesn't show this error, and how it's shared among the steps is unknown.", "A random 75 early fragments were searched again, about three times as hard and from another seed. In rev-vdW-DF2 that found a state over 0.1 eV lower (3% of a mean formation energy) in 6 of them, by at most 0.8 eV. The larger ones among them had had about 50 to 65 starts on PET-MAD, where later ones have 112."], "first_starts_that_became_something_else_on_PET-MAD": {"Zr(cyclo[CCHCHCHCH])CpCl* + Cl*": 16, "Zr([CH]1[CH][CH][C]([CH]2[CH][CH][CH][CH]2)[CH]1)Cl2*": 8, "Zr(cyclo[CCCHCHCH])CpCl2* + H*": 1, "Zr(cyclo[CCHCHCHCH])Cl2* + (Cp)*": 1, "others": 5}, "formation_energy_eV": {"reaction": "Zr(solid) + 10 CH4(g) + 2 HCl(g) → Zr(cyclo[CCHCHCHCH])CpCl2* + 16.5 H2(g)", "rev-vdW-DF2": 5.06, "r²SCAN+rVV10": 6.09, "optB88-vdW": 4.77, "RPBE": 8.69, "range": "3.92 eV, 64% of their mean size (1.32 eV without RPBE)", "signs": "agree"}, "in_rev-vdW-DF2": {"bonded": "C to 1 Si and 1 Zr; Cl to 1 Zr (×2)", "bonds_to_the_slab_Å": {"C12–Si(s)": [1.91], "C12–Zr(s)": [2.62], "Cl21–Zr(s)": [2.98], "Cl22–Zr(s)": [2.97]}, "own_bonds_Å": {"Zr1–C2": 2.5, "Zr1–C4": 2.54, "C2–C4": 1.43, "Zr1–C6": 2.55, "C4–C6": 1.41, "Zr1–C8": 2.5, "C6–C8": 1.42, "Zr1–C10": 2.5, "C2–C10": 1.42, "C8–C10": 1.42, "Zr1–C12": 2.45, "Zr1–C13": 2.48, "C12–C13": 1.45, "Zr1–C15": 2.52, "C13–C15": 1.41, "Zr1–C17": 2.52, "C15–C17": 1.43, "Zr1–C19": 2.49, "C12–C19": 1.45, "C17–C19": 1.41, "Zr1–Cl21": 2.48, "Zr1–Cl22": 2.48}, "bader_charge_e": -0.97, "bader_charges_e": {"Zr1": 2.02, "C2": -0.15, "C4": -0.13, "C6": -0.12, "C8": -0.17, "C10": -0.15, "C12": -0.91, "C13": -0.17, "C15": -0.14, "C17": -0.14, "C19": -0.17, "Cl21": -0.67, "Cl22": -0.67}, "work_function_eV": {"clean": 4.93, "with_it": 3.59}, "d_band_centre_of_the_bonded_atoms_when_clean_eV": 1.29, "largest_move_of_a_slab_atom_Å": 0.22, "wavenumbers_cm-1": "31 35 45 61 73 76 101 116 139 153 165 203 240 257 267 277 291 313 328 329 366 575 599 603 626 794 797 806 815 819 831 832 838 847 886 890 897 904 1005 1011 1013 1039 1054 1057 1059 1121 1123 1161 1252 1272 1356 1358 1363 1398 1408 1426 1432 3073 3075 3122 3132 3136 3136 3149 3155 3164", "poses_and_their_eV_above_it_on_the_structures_mesh": [["C to 1 Si and 1 Zr; Cl to 1 Zr (×2)", 0.0], ["C to 1 Si and 1 Zr; Cl to 1 Zr", 0.1], ["C to 1 Si; C to 1 Zr; Cl to 1 Zr (×2)", 0.49]], "structure_Å": "Zr1 0.00 0.00 2.88; C2 -1.31 0.35 4.99; H3 -2.06 1.14 4.99; C4 -1.54 -1.01 4.63; H5 -2.48 -1.44 4.29; C6 -0.31 -1.71 4.75; H7 -0.15 -2.75 4.52; C8 0.68 -0.78 5.16; H9 1.73 -1.00 5.34; C10 0.06 0.49 5.33; H11 0.54 1.40 5.67; C12 1.01 1.13 0.96; C13 2.12 0.64 1.76; H14 2.79 -0.17 1.47; C15 2.13 1.34 2.99; H16 2.86 1.19 3.79; C17 1.07 2.28 2.98; H18 0.83 3.00 3.77; C19 0.40 2.18 1.75; H20 -0.49 2.74 1.45; Cl21 -2.20 0.32 1.78; Cl22 0.57 -2.14 1.77; Zr(s) 2.12 2.36 -1.07; Si(s) 0.29 0.32 -0.62; Zr(s) -2.44 0.05 -1.18; Zr(s) 0.33 -2.43 -1.18"}, "run_times": ["a search for a fragment's poses with the learned potential PET-MAD (112 atoms): 1,314 s on 16 vCPUs (Intel Xeon).", "relaxations with a learned potential, and not DFT (112 atoms): 49 s on one shared H100.", "rev-vdW-DF2 relaxation of a slab, 5 runs (90 to 112 atoms): 52 to 1,081 s each on 16 vCPUs (AMD EPYC, Intel Xeon).", "rev-vdW-DF2 single point on a slab, with a search for lower electronic states, 4 runs (90 to 112 atoms): 38 to 447 s each on 16 vCPUs (AMD EPYC, Intel Xeon).", "r²SCAN+rVV10 single point on a slab, with a search for lower electronic states, 2 runs (90 to 112 atoms): 129 to 280 s each on 16 vCPUs (AMD EPYC, Intel Xeon).", "optB88-vdW single point on a slab, with a search for lower electronic states, 2 runs (90 to 112 atoms): 42 to 58 s each on 16 vCPUs (Intel Xeon).", "RPBE single point on a slab, with a search for lower electronic states, 2 runs (90 to 112 atoms): 39 to 129 s each on 16 vCPUs (AMD EPYC, Intel Xeon).", "rev-vdW-DF2 force constants of an adsorbate by finite differences in the DFT code, 4 runs (112 atoms): 545 to 989 s each on 16 vCPUs (AMD EPYC, Intel Xeon)."]}